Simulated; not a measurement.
{"formula": "Ta2IrS6", "space_group": "C2/m", "property": "optical response and colour of a metal", "method": {"name": "r²SCAN+rVV10", "program": "dft", "known_error": "In our tests on 21 metals, its reflectance near 633 nm missed the measured one by 4 percentage points in the median, but by 19 to 28 in copper, TiN and AuAl₂, and in an earlier test by 38 in VN."}, "notes": ["The spectrum is that of independent particles, without local fields or spin–orbit coupling. The free electrons' damping isn't calculated, but taken as 0.1 eV. The transitions between bands are smeared by 0.1 eV, and their lifetimes, which would smooth peaks and dips, are left out.", "A reflectance is a flat surface's at normal incidence, and the colour is that of its mirror reflection in daylight. They and ε are means over polarisations. The film is free-standing and has that mean ε, and the sunlight is AM1.5G. The sphere is far smaller than the wavelength, and a value for a range is a mean over photon energy.", "The lowest plasmon is taken as the first energy at which ε₁ rises through zero with an ε₂ under 2, or under 5 if that zero is sharp. The strongest peak of energy loss can lie far higher. Over 8 eV ε₁ often grazes zero, so the plasmon can be many eV wide, and another zero could have counted. Its energy hasn't been tested against measurement."], "caution": "Some of these results are doubtful; see the notes after them.", "values": {"unscreened_plasma_energy_of_free_electrons_eV": 2.44, "least_unscreened_plasma_energy_over_polarisations_eV": 0.32, "polarisation_of_plasmon_and_onset": "in the direction in which the crystal conducts best", "lowest_plasmon_eV": 22.43, "interband_onset_eV": null, "reflectance_percent": {"450 nm": 31, "550 nm": 33, "633 nm": 31, "650 nm": 31}, "permittivity_at_633_nm": {"ε1": 9.5, "ε2": 5.7}, "interband_ε2": {"0.5 eV": 11, "0.75 eV": 8.1, "1 eV": 3.4, "1.25 eV": 5.7, "1.5 eV": 5.7, "2 eV": 5.7, "3 eV": 6.9, "5 eV": 9.1}, "colour_CIELAB": {"L*": 64, "a*": -2, "b*": 1, "C*": 3}, "sunlight_absorbed_by_an_opaque_piece_percent": 65, "daylight_through_a_10_nm_film_percent": 47, "width_of_hyperbolic_range_eV": 0.75, "absorption_of_a_small_sphere_in_water_um2_per_um3": {"400 to 700 nm": 9.5, "700 to 1350 nm": 6.0}, "mean_interband_ε2_from_800_to_2500_nm": 6.8}, "structure": {"cell": {"a": 12.05, "b": 3.205, "c": 9.994, "beta": 116.5}, "sites": [["Ir", "2a", 0, 0, 0], ["Ta", "4i", 0.3172, 0, 0.7077], ["S", "4i", 0.0096, 0, 0.2371], ["S", "4i", 0.2149, 0, 0.1248], ["S", "4i", 0.3392, 0, 0.4598]], "relaxed_in": "r²SCAN+rVV10", "starting_structure": "a calculated one from the Alexandria database"}, "ground_state": {"method": "r²SCAN+rVV10", "program": "dft", "energy_above_hull_meV_per_atom": 93, "magnetic_order": "none"}, "notes_on_the_results": {"notes": ["The free electrons' plasma energy is 2.44 eV (4.2 along b, 0.7 at 43° from c and 0.3 at 17° from a). The plasmon is given for light polarised in the direction in which the crystal conducts best. That polarisation's ε₁ first rises through zero at 1.16 eV, but with an ε₂ of 5.1 that is too damped to count as a plasmon. The lowest zero that is sharp, or has little loss, is the plasmon at 22.43 eV.", "Up to 8 eV, the mean ε₂ of the transitions between bands has local peaks of 14 at 0.6 eV and 11 at 5.6 eV. For light polarised in the direction in which the crystal conducts best, the ε₂ of the transitions between bands is already over 1 at 0.3 eV, the lowest energy that is looked at, so no onset is given. A clear window, in which it stays under 1 just above the plasmon, is looked for only where the plasmon lies under 5 eV.", "At 633 nm, depending on the polarisation, the reflectance runs from 28 to 36%, a contrast of 9 points by the unrounded values.", "Between 0.5 and 5 eV, a small sphere of it in water absorbs with its most prominent peak at 1.08 eV, where its cross-section for each volume is 9.3 μm² per μm³ and ε is −3.2 + 4.5i for the polarisation that absorbs most. By 5 eV that cross-section has risen further, to 28. The sphere's plasmon needs ε₁ near −3.5 and a small ε₂.", "From 0.3 eV, the lowest energy that is looked at, to 1.05 eV the crystal is hyperbolic: ε₁ is negative for one polarisation and positive for another, and in both larger in size than ε₂. The loss matters least at 0.84 eV, where ε is −19 + 7.4i along b and 8.5 + 0.50i at 5° from a. Its upper end is set by the negative ε₁, and just beyond it ε is −4.1 + 4.5i along b.", "Local fields would change ε most for light polarised perpendicular to its layers. Its free electrons move almost only along one direction. Such a metal often opens a gap by a Peierls distortion, which needs a larger cell or less symmetry than the relaxation allows."]}, "run_times": {"this_property": ["r²SCAN+rVV10 single point with independent-particle optics (9 atoms, 400 k-points, 106 bands, k·p interpolation between the k-points): 48 s on 16 vCPUs (Intel Xeon)."]}}